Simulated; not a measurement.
{"formula": "Ra3Mn2O8", "space_group": "R-3m", "property": "magnetocrystalline anisotropy and orbital moments", "method": {"name": "r²SCAN with spin–orbit coupling, in the projected form, by second variation", "program": "dft", "known_error": "Our tests hardly cover such a crystal, and so don't give its error. r²SCAN has no unique form for spins that can tilt. On 60 random magnets with small cells, in the DFT code but with older PAW data and coarser k-meshes, the spin–orbit part in its multicollinear form, which we trust less, differed from the projected form's by a median of 21%, and had the other sign for 6. In the projected form, second variation came within 10% of self-consistent runs for 56 of the 58 of those that had both."}, "notes": ["These values belong to the calculated collinear order, which may well not be the real one, and another order would have others.", "With so heavy an element, second variation can be a third off a self-consistent result.", "The anisotropy is for 0 K, and includes the dipolar energy. We haven't tested the orbital moments against measurements.", "An element's sites are numbered as they come in the structure.", "The remaining notes are on the crystal's structure and ground state.", "Nearly all the compounds of Ra from which the hull is built are copies of like elements' compounds, so a missing competing phase is likelier than usual.", "In our tests on oxides, the gap in r²SCAN with a U missed measured ones by 0.5 eV on average, and was about as often too wide as too narrow.", "r²SCAN+U can choose the wrong magnetic order, or give one to a crystal that really has none."], "caution": "Some of these results are doubtful; see the notes after them.", "structure": {"cell": {"a": 5.837, "c": 22.016}, "sites": [["Ra", "3a", 0, 0, 0], ["Ra", "6c", 0, 0, 0.2078], ["Mn", "6c", 0, 0, 0.4074], ["O", "6c", 0, 0, 0.3313], ["O", "18h", 0.1579, 0.8421, 0.5662]], "relaxed_in": "r²SCAN+U (U = 1.7 eV on Mn)", "starting_structure": "a guess, made by putting other elements into another crystal's structure, with its cell estimated from like compounds, by learned potentials and a fit to DFT's volumes"}, "values": {"anisotropy_constant_MJ_per_m3": -0.038, "anisotropy_energy_meV_per_magnetic_atom": -0.026, "easy_plane_at_right_angles_to": "c", "direction_is_clear_of_the_known_error": false, "orbital_moments_μB": {"spins along c": {"Mn": -0.022, "O1": -0.003, "O2": 0.003}, "spins along a": {"Mn": -0.022, "O1": 0.003, "O2": 0.0}}}, "ground_state": {"method": "r²SCAN+U", "program": "dft", "energy_above_hull_meV_per_atom": 1, "magnetic_order": "antiferromagnetic"}, "notes_on_the_results": {"notes": ["In the calculated order, spins are opposed in all of the Mn–Mn pairs at 4.08 Å and in all at 4.69 Å. The real crystal's pattern can be another.", "These values may be far off, even in sign, since it is an insulator whose Mn has 2 of one spin's d orbitals, and none of the other's, over 80% full.", "Spin–orbit coupling is added to the collinear state by second variation. In r²SCAN the spin moments within atomic spheres are Mn ±1.44, O1 ±0.05, O2 ±0.06 μB. This calculation leaves out the U, so its moments and gap differ from the ground state's. Without spin–orbit coupling, and on a rough k-mesh, the gap is about 2.0 eV.", "The spins come out lying in the plane at right angles to c. Along c they cost 0.0256 meV per magnetic atom more, so K = −0.0379 MJ/m³, to within about 0.0001 from the k-points and their smearing. K is less than semilocal functionals usually miss by in an insulator, so which direction is easier isn't settled.", "In meV per magnetic atom, the energy along a less that along c is made of −0.0174 from spin–orbit coupling in second variation and −0.0082 from the dipolar fields between the atoms (without a sample's shape). Half the change in each element's spin–orbit energy is Ra −0.0118, Mn −0.0041, O −0.0012. That splits what two elements cause together equally between them, and would add up to the first part if second order were exact.", "Orbital moments are means over a site's atoms, projected on orthogonalised (Löwdin) atomic orbitals, in second variation, and positive where parallel to the atom's spin.", "The dipolar part is summed over the spin density of the run without spin–orbit coupling. It leaves out each atom's field on itself, taking an atom to be all the points that lie nearest to it. With touching spheres as the atoms, it would be −0.0090 meV per magnetic atom, in place of −0.0082.", "In its projected form, r²SCAN sees the spin density only along the direction that is being tested, so a tilt of the spins away from that direction has no exchange field.", "The finest k-mesh has 392 points, with a smearing of 0.05 eV. The directions are compared by their free energies at that smearing. The PAW data and the cutoff, of 594 eV, are the defaults of the DFT code."]}, "run_times": {"this_property": ["r²SCAN single point (13 atoms, 49 k-points, spin-polarised): 13 s on 4 vCPUs (Intel Xeon).", "NumPy and SciPy, dipolar sum over the spin density: 10 s on 4 vCPUs (Intel Xeon).", "r²SCAN single point with force-theorem magnetic anisotropy, continued from the converged state, 2 runs (13 atoms, 49 k-points, spin-polarised): 27 s and 84 s (392-point k-mesh for the non-self-consistent bands) on 4 vCPUs (Intel Xeon).", "Together these used 8.9 vCPU-minutes."]}}